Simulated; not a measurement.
{"formula": "GaAlSb2", "space_group": "P-4m2", "property": "surface energy and band edges", "of": {"face": "(0 0 1)", "termination": "half a plane of Ga, with Sb at 1.52 Å beneath it as cut"}, "method": {"name": "r²SCAN+rVV10 on a slab, with HSE06 for the band edges that are marked so", "program": "dft", "known_error": "In our tests on ten faces, ionisation energies were on average 0.4 eV off in HSE06 and 0.8 in r²SCAN, and up to 1.1 and 1.7 too low (MgO), and seven faces' affinities 0.3 and 0.4 eV off on average, and up to 0.9 and 1.2; the surface energy is untested."}, "notes": ["The cut leaves half of one plane on each side, and a face that ends in a whole plane can have very different values.", "The cut breaks 10.6 Ga–Sb (2.65 Å) bonds per nm², for the two new faces together.", "The slab is bare and stoichiometric. A learned potential (PET-OMat) chose its cut and starting positions, from which r²SCAN+rVV10 relaxed it, with its middle held. A reconstruction may have been missed.", "The remaining notes are on the crystal's structure and ground state.", "Without spin–orbit coupling, a narrow gap in r²SCAN+rVV10 of a compound of Sb, Te, Hg or Tl can be too wide as well as too narrow.", "With spin–orbit coupling a gap in r²SCAN+rVV10 is usually too narrow, so it needn't be nearer the real one than the gap without."], "caution": "Some of these results are doubtful; see the notes after them.", "values": {"surface_energy_J_per_m2": 0.84, "ionisation_energy_eV": 4.68, "electron_affinity_eV": 3.93, "ionisation_energy_hse06_eV": 4.8, "electron_affinity_hse06_eV": 3.7, "gap_at_face_eV": 0.74, "tensile_surface_stress_averaged_over_directions_N_per_m": 0.3, "outer_atoms_move_out_from_slab_middle_A": {"Ga": -1.36}}, "structure": {"cell": {"a": 4.338, "c": 6.129}, "sites": [["Ga", "1a", 0, 0, 0], ["Al", "1c", 0.5, 0.5, 0.5], ["Sb", "2g", 0, 0.5, 0.2487]], "relaxed_in": "r²SCAN+rVV10", "starting_structure": "an ordered model of a disordered alloy, made by putting other elements into a structure from the Materials Project or the Crystallography Open Database and relaxing it with the learned potential PET-OMat", "slab": {"atoms": 32, "thickness_A": 24.5, "surface_cell": {"a": 6.13, "b": 6.13, "gamma": 90.0}}}, "ground_state": {"method": "r²SCAN+rVV10", "program": "dft", "energy_above_hull_meV_per_atom": 4, "magnetic_order": "none"}, "notes_on_the_results": {"notes": ["Relaxing moves Ga atoms by up to 1.4 Å, so the values are of a face that has rearranged, and may no longer end as it was cut.", "The values leave out spin–orbit coupling, which takes the crystal's gap from 0.74 to 0.53 eV, and can move both band edges."]}, "run_times": {"this_property": ["The learned potential PET-OMat, first guess at the structure, which DFT may not use (4 atoms): 7 s on 4 vCPUs (Intel Xeon).", "The learned potential PET-OMat, screening and relaxations of candidate slabs, 3 runs (at most 128 atoms): from 20 s (1 face) to 2.8 min (12 faces) on 16 vCPUs, summing to 3.7 min.", "r²SCAN+rVV10 single point, 7 runs (cell with vacuum): from 9 s (24 atoms, 25 k-points) to 36 s (40 atoms, 20 k-points) on 16 vCPUs, summing to 2.6 min.", "r²SCAN+rVV10 single point, 6 runs: from 7 s (4 atoms, 280 k-points) to 24 s (28 atoms, 6 k-points, cell with vacuum) on 4 vCPUs (AMD EPYC), summing to 75 s.", "r²SCAN+rVV10 relaxation in a fixed cell, 6 runs (cell with vacuum): from 14 s (32 atoms, 16 k-points, 2 steps) to 44 s (40 atoms, 12 k-points, 5 steps) on 16 vCPUs (AMD EPYC), summing to 2.6 min.", "r²SCAN+rVV10 single point with band energies, 3 runs (cell with vacuum): from 26 s (32 atoms, 25 k-points, bands at 10 k-points) to 60 s (40 atoms, 20 k-points, bands at 16 k-points) on 16 vCPUs (AMD EPYC), summing to 2.1 min.", "r²SCAN+rVV10 single point with band energies, 2 runs (4 atoms, bands at 1 k-point): 4 s (108 k-points) and 8 s (245 k-points) on 4 vCPUs (AMD EPYC).", "HSE06 single point with band energies (4 atoms, 108 k-points, bands at 2 k-points): 13 s on 16 vCPUs (AMD EPYC).", "HSE06 single point, 3 runs (cell with vacuum): from 3.0 min (16 atoms, 12 k-points) to 8.9 min (28 atoms, 6 k-points) on 16 vCPUs, summing to 16 min.", "Together these used 7.3 vCPU-hours.", "These runs were for 3 cuts of its faces together."]}}